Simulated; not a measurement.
{"what": "Modifying a surface, as before an etch: H replaced by F, on Ge(110), with one H on each top Ge atom", "coverage": "1 exchange in the cell, which is 0.7 per nm², or 1/6 for each (1×1) cell of the unreconstructed face", "series": "The coverage changes, through 1, 3, 6, 9 and 12 in the cell.", "method": "Plane-wave PAW DFT in our DFT code, with a smooth cutoff centred on 570 eV, a Γ-centred 3×3 mesh, a dipole correction, and Gaussian smearing of 0.02 eV, extrapolated to zero. Slabs and gases were relaxed in r²SCAN+rVV10. RPBE, rev-vdW-DF2 and HSE06 are single points on the r²SCAN+rVV10 structures and lattice, and of those only rev-vdW-DF2 has dispersion. The cell keeps the untreated lattice, so a modified layer can be strained. Energies have no zero-point, thermal or spin–orbit terms, and none is a barrier. Each slab's energy had a search for lower electronic states, spin-polarised ones included (a lighter one in HSE06). Each gas is the lowest of a few shapes, in each functional's own lowest spin, which needn't be the measured ground state.", "starting_surface": "Ge₆₀H₂₄, over 135.8 Å². The slab was cut from the bulk crystal, with 5 atomic layers and an H-capped back. The lowest layer and its H are held.", "search": "Basin hopping with short anneals, on the learned potentials PET-MAD-XS and PET-MAD-S (1.6), which have no spin, tried 5,472 structures, with the added atoms on the surface, in its bonds and beneath it. The lowest structures on like materials and with other added elements were also tried here, first on a learned potential. The surface's own atoms could move, but none was added or lost beyond the exchange, which fixes only the net composition. A structure didn't count if a molecule had come off (but for a hydride that hydrogen bonds hold), if two like added atoms had bonded, if one lay among the held atoms, or if it stood over 6 Å above the starting top. DFT calculated 2 of them and relaxed 2, with PET-MAD-S choosing the optimiser's steps. The lowest in this cell needn't be the real surface's form, nor one that it can reach.", "known_errors": "This kind's check against measurements passed for structures, and missed for energies and levels. In r²SCAN+rVV10, 25 bond lengths of adatoms on metals, Si and Ge were off by a mean 1.3% (0.03 Å), and the commonest site was right in all 30 layers, though for I on Ni(100) the lowest structure was a rebuilt one, and not the measured overlayer. It overbound H, O, Cl and I on metals by a mean 12% of the bond to the free atom (0.41 eV in 14 cases, against a mark of 8%), and by 28% in the four with a halogen. On those 14, rev-vdW-DF2 erred by 12% and RPBE by 5%. They take the lowest calculated coverage, which can be below the measured one. In r²SCAN+rVV10, eight changes of a work function, ionisation energy or electron affinity were off by a mean 38% (0.51 eV, against a mark of 25%), and 11 of 12 measured signs were right. The largest error was 87% (2.6 eV), for O on diamond, where the search found a rebuilt layer that the real surface needn't have. No binding energy was checked on a semiconductor. Against nine measured enthalpies of reactions among main-group gases, the bare electronic energies were off by a mean 2% (0.16 eV) in r²SCAN+rVV10, 8% in RPBE, 5% in rev-vdW-DF2 and 2% in HSE06. Against four of tungsten's fluorides, which also lack spin–orbit coupling, r²SCAN+rVV10 overbound by a mean 7% (0.9 eV). Removal energies haven't been checked against measurements, and aren't etch rates. They can jump by several eV between coverages, with how well the hole heals. Of about 1,600 whose remaining atoms another calculation also reached, a fifth were over 10% lower with the rest in its lowest known form. RPBE's removal energies can be far below the others'. In one test each on Si, TiN and HfO₂, relaxing the slabs in RPBE at its own volume raised them by 1, 5 and 19% (up to 0.65 eV), which closed under a fifth of that difference. A second search, twice as hard and from another seed, ended over 0.05 eV a cell above or below the first in 3 of 78 plain overlayers, and in 33 of 76 rebuilt layers. Those 33 differed by a median 3% of the mean reaction energy (0.04 eV), and four by over 10%. On the same structures and one k-point, VASP differed from our DFT code by a mean 0.7% in both 173 reaction energies (0.01 eV) and 100 removal energies (0.03 eV).", "lowest_structure_in_r²SCAN+rVV10": "The added atoms lie on the surface, and break none of its back bonds.", "reaction_energies_eV (negative is downhill)": [{"reaction": "H(surface) + HF(g) → F(surface) + H₂(g)", "mean_from_the_starting_surface": {"r²SCAN+rVV10": -0.44, "RPBE": -0.36, "rev-vdW-DF2": -0.46, "HSE06": -0.23}, "methods_on_its_sign": "they agree"}, {"reaction": "H(surface) + 1/2 F₂(g) → F(surface) + 1/2 H₂(g)", "mean_from_the_starting_surface": {"r²SCAN+rVV10": -3.25, "RPBE": -3.06, "rev-vdW-DF2": -3.17, "HSE06": -3.14}, "methods_on_its_sign": "they agree"}], "taking_off_an_atom": {"about": "The energy to take one atom of the surface into the gas, alone or with ligands from within 5 Å. PET-MAD-S ranked up to 12 unlike atoms that have enough within that reach, mostly with only their own and the nearest others, and DFT relaxed what the easiest of those left behind. That had no further search, so each value is an upper bound on its reaction's energy in this cell. A lone atom was taken from a modified site. Bonds and moves are net changes, since a like atom can drop into the hole. Only these products were tried.", "from_this_surface": [{"leaves_as": "GeF(g)", "its_unpaired_electrons_in_r²SCAN+rVV10": 1, "energy_eV": {"r²SCAN+rVV10": 4.49, "RPBE": 3.27, "rev-vdW-DF2": 3.82, "HSE06": 4.16}, "methods_on_the_sign": "they agree", "bonds_cut": {"Ge–Ge": 3, "Ge–H": 1, "Ge–F": 1}, "net_bonds_gained_by_the_rest": {"Ge–Ge": 1, "Ge–H": 1}, "its_ligands": "It had none of its 1 ligand, and took 1 from other atoms.", "atoms_tried": 5, "largest_move_of_the_rest_Å": 2.12}], "from_the_starting_surface": [{"leaves_as": "GeH(g)", "its_unpaired_electrons_in_r²SCAN+rVV10": 1, "energy_eV": {"r²SCAN+rVV10": 5.27, "RPBE": 4.0, "rev-vdW-DF2": 4.51, "HSE06": 5.09}, "methods_on_the_sign": "they agree", "bonds_cut": {"Ge–Ge": 3}, "net_bonds_gained_by_the_rest": {"Ge–Ge": 2}, "its_ligands": "It had 1 of its 1 ligand already.", "atoms_tried": 2, "largest_move_of_the_rest_Å": 1.29, "doubts": ["Some of these results are doubtful; see the notes after them."], "notes_on_the_results": {"doubts": ["It has little or no gap in r²SCAN+rVV10, and the mesh was chosen for a slab with one."]}}]}, "the_modified_layer": {"about": "All in r²SCAN+rVV10, as means over each group. For the surface's own atoms, two numbers are the values before and after the modification. Bonds are judged by distance. A back bond joins two of the starting surface's atoms, other than H and terminal groups, and counts as broken once it's 25% longer or another atom has gone into it. ICOHP (more negative for a stronger covalent bond, and not a bond energy) and the bond order ICOBI come from our DFT code's own, still provisional projection, and compare only between bonds of the same elements. Bader's charges are left out where their basins are in doubt. Löwdin's depend on the projection, and show only trends.", "added_atoms": [{"atoms": "1 F, bonded to 1 Ge", "height_over_those_Å": 1.41, "Bader_charge_e": -0.73, "Löwdin_charge_e": -0.49, "F–Ge": {"length_Å": 1.771, "ICOHP_eV": -6.5, "ICOBI": 0.64}}], "lowest_and_highest_added_atom_over_the_starting_top_Å": [0.08, 0.08], "mean_distance_to_the_nearest_like_added_atom_Å": {"F": 11.31}, "the_surface's_atoms": [{"atoms": "1 Ge, bonded to 1 F of the added atoms", "rise_Å": -0.07, "Bader_charge_e": [0.31, 0.65], "change_of_Löwdin_charge_e": 0.49, "back_bonds_an_atom": {"before": 3.0, "kept": 3.0}, "kept_back_bonds": {"to": "Ge", "length_Å": [2.432, 2.436], "ICOHP_eV": [-5.32, -5.41], "ICOBI": [0.921, 0.886]}}], "broken_back_bonds_in_the_cell": 0}, "levels_eV": {"about": "The edges are the highest filled and lowest empty levels on the mesh, from the vacuum over the top face. The whole slab's are often states of its untreated back, so the upper half's take only levels with a third or more of their weight above about the starting slab's middle, and can jump by 1 eV or more as a level crosses that share. They are a thin slab's, which may be surface states, and aren't the bulk's ionisation energy or electron affinity.", "edges": {"r²SCAN+rVV10": {"before": {"whole_slab": [-4.43, -3.41], "upper_half": [-4.43, -3.41]}, "after": {"whole_slab": [-4.64, -3.61], "upper_half": [-4.64, -3.61]}}, "HSE06": {"before": {"whole_slab": [-4.59, -3.19], "upper_half": [-4.59, -3.19]}, "after": {"whole_slab": [-4.81, -3.4], "upper_half": [-4.81, -3.4]}}}, "rise_of_the_vacuum_level_over_the_held_atoms'_potential": {"r²SCAN+rVV10": 0.22, "RPBE": 0.21, "rev-vdW-DF2": 0.21, "HSE06": 0.23}}, "other_structures": {"others_that_r²SCAN+rVV10_relaxed_to_within_0.01_to_0.2_eV_a_cell": 0, "some_with_other_sites_or_bonds (which needn't be the next lowest)": [{"r²SCAN+rVV10_energy_above_this_one_eV_a_cell": 1.03, "added_atoms": "1 F bonded to 1 Ge. Broken bonds of the surface's own: 1. New ones: 1."}]}, "structure": {"about": "Relaxed in r²SCAN+rVV10, in Cartesian Å, and without its 48 deepest atoms.", "cell": [[12.0, 0.0, 0.0], [0.0, 11.313, 0.0], [0.0, 0.0, 30.0]], "added": ["F 12.00 9.50 12.53"], "others": ["H 10.00 6.19 12.46", "H 2.00 6.19 12.46", "H 4.01 9.37 12.45", "H 7.99 9.37 12.45", "H 10.00 0.52 12.45", "H 2.00 0.52 12.45", "H 12.00 3.70 12.45", "H 6.00 6.20 12.45", "H 6.00 0.54 12.44", "H 4.00 3.71 12.44", "H 8.00 3.71 12.44", "Ge 10.00 1.42 11.20", "Ge 2.00 1.42 11.20", "Ge 9.98 7.08 11.20", "Ge 2.02 7.08 11.20", "Ge 12.00 2.80 11.20", "Ge 4.01 8.48 11.20", "Ge 7.99 8.48 11.20", "Ge 6.00 7.09 11.19", "Ge 4.00 2.81 11.19", "Ge 8.00 2.81 11.19", "Ge 6.00 1.43 11.19", "Ge 12.00 8.43 11.12", "Ge 12.00 4.24 9.23", "Ge 2.01 0.01 9.22", "Ge 9.99 0.01 9.22", "Ge 6.00 11.31 9.22", "Ge 6.00 5.66 9.22", "Ge 4.00 4.24 9.22", "Ge 8.00 4.24 9.22", "Ge 2.00 5.65 9.22", "Ge 4.00 9.90 9.22", "Ge 10.00 5.65 9.22", "Ge 8.00 9.90 9.22", "Ge 12.00 9.92 9.19"]}, "beyond_DFT": {"method": "The RPA is exact exchange and the random-phase approximation's correlation on PBEsol's orbitals, in our DFT code, as single points without spin on the r²SCAN+rVV10 structures, and rSE adds renormalised single excitations. The slabs have one shifted k-point, or 2×2 where that needed a large correction, and 10 Å or more of vacuum, and the response a cutoff of 200 eV, with our DFT code's own corrections for the mesh and that cutoff. A 2×2 mesh moved three such energies by at most 2%, and six with large corrections by 1 to 22% (about 0.02 eV at most). 400 eV moved three on Si(100) by about 1%. These values haven't been checked against measurements.", "k_mesh": "1×1", "reaction": "H(surface) + HF(g) → F(surface) + H₂(g)", "mean_from_the_starting_surface_eV": {"RPA": -0.37, "RPA+rSE": -0.63}}, "run_times": ["r²SCAN+rVV10 relaxation of the starting surface in our DFT code, with other functionals' single points (84 atoms): 1,181 s on 16 vCPUs (AMD EPYC).", "r²SCAN+rVV10 relaxations of a gas in our DFT code, with other functionals' single points, 5 runs (2 atoms): 29 to 1,851 s each on 8 vCPUs (AMD EPYC).", "relaxations with the treatment undone, on the learned potential PET-MAD-S (1.6): 44 s on 16 vCPUs (Intel Xeon 6975P-C).", "r²SCAN+rVV10 relaxations of the surfaces that products leave behind, in our DFT code, with other functionals' single points, 3 runs (82 atoms): 1,580 to 8,274 s each on 16 vCPUs (AMD EPYC, AMD EPYC 9755).", "HSE06 single points in our DFT code, from r²SCAN+rVV10's states, 3 runs (82 to 84 atoms): 64 to 110 s each on one H100.", "a look for atoms to remove, on the learned potential PET-MAD-S (1.6): 17 s on 16 vCPUs (Intel Xeon).", "basin hopping on the learned potentials PET-MAD-XS and PET-MAD-S (1.6), 2 runs (84 atoms): 581 to 1,263 s each on 16 vCPUs (AMD EPYC, Intel Xeon).", "r²SCAN+rVV10 relaxations of a coverage's candidates in our DFT code, with other functionals' single points (84 atoms): 1,592 s on 16 vCPUs (AMD EPYC).", "relaxations with a learned potential, and not DFT (84 atoms): 1 s on one shared H100.", "the RPA on PBEsol's orbitals, in our DFT code, 3 runs (2 to 84 atoms): 11 to 63 s each on one H100.", "the RPA on PBEsol's orbitals, in our DFT code (2 atoms): 10 s on one H200."]}